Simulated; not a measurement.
{"formula": "Li4Ta3NbO12", "space_group": "R3", "property": "point defect", "of": {"defect": "O vacancy", "site": ["O", "9b", 0.0469, 0.3436, 0.6066]}, "method": {"name": "HSE06 supercell at one k-point, with the atoms held where r²SCAN left them after a search in PBEsol, and corrected for its size", "program": "VASP 6.6.1, with our DFT code for the band gap and the permittivities, and pydefect 0.10.1 for the correction", "known_error": "Seven anion vacancies' levels were 0.5 eV from measured ones on average."}, "notes": ["In such a compound of Nb and Ta, HSE06's gap may be too wide as well as too narrow, and the levels' depths err with it.", "The remaining notes are on the crystal's structure and ground state.", "In a wide-gap oxide of Ti, V, Nb, Ta, Mo or W, the gap in r²SCAN is typically 0 to 15% below the measured edge of absorption, by our tests."], "caution": "Some of these results are doubtful; see the notes after them.", "structure": {"cell": {"a": 5.136, "c": 27.638}, "sites": [["Li", "3a", 0, 0, 0], ["Li", "3a", 0, 0, 0.2489], ["Li", "3a", 0, 0, 0.4987], ["Li", "3a", 0, 0, 0.7482], ["Ta", "3a", 0, 0, 0.1405], ["Ta", "3a", 0, 0, 0.3905], ["Ta", "3a", 0, 0, 0.8904], ["Nb", "3a", 0, 0, 0.6402], ["O", "9b", 0.0459, 0.7025, 0.3567], ["O", "9b", 0.0469, 0.3439, 0.1067], ["O", "9b", 0.0469, 0.3436, 0.6066], ["O", "9b", 0.0471, 0.703, 0.8567]], "relaxed_in": "r²SCAN", "starting_structure": "an ordered model of a disordered alloy, made by putting other elements into a structure from the Materials Project or the Crystallography Open Database and relaxing it with the learned potential PET-OMat"}, "values": {"host_band_gap_eV": 5.18, "stable_charges": [2, 1, 0], "further_charges_may_be_stable": true, "transition_levels": [{"charges": "+2/+1", "above_valence_band_eV": 4.13, "below_conduction_band_eV": 1.06}, {"charges": "+1/0", "above_valence_band_eV": 4.51, "below_conduction_band_eV": 0.68}]}, "ground_state": {"method": "r²SCAN", "program": "our DFT code", "energy_above_hull_meV_per_atom": 1, "magnetic_order": "none"}, "notes_on_the_results": {"notes": ["Charges from +2 to 0 were calculated, in a supercell of 80 atoms whose images lie 10.3 Å apart. There, at one mean-value k-point, away from Γ, VASP relaxed eight defect structures with PBEsol, and then, with r²SCAN, the best at each charge that the defect held. A relaxation stops, often at its first step in the second functional, once it is predicted to gain under 4 meV more in the first or 8 meV in the second, and that gain is counted. One that runs out of steps may have up to 50 meV left. The size correction (after Kumagai and Oba) uses a static permittivity of 32 to 41 by axis. Of three sites it is on the one that is lowest at a charge of +2, by 0.04 and 0.16 eV in PBEsol. Its other charges were started only there, and on another site its levels may differ. Of the four sites that O has, only three were calculated.", "VASP then ran HSE06 on three of the defect's structures and on the perfect cell, with the atoms held. Those are the states that were stable in r²SCAN or might become so, and the hybrid hasn't tested any other charge. The valence-band top is the perfect cell's highest level, moved by r²SCAN's step from its k-point to the true top, and the gap of 5.2 eV is HSE06's by our DFT code. These values leave out spin–orbit coupling, which narrows the ground state's gap by 0.08 eV.", "As the Fermi level rises through the gap, the defect's charge goes from +2 to +1, then 0. (+2/+1) lies 4.13 eV above the valence-band top and 1.06 eV below the conduction-band bottom. (+1/0) lies 4.51 eV above the valence-band top and 0.68 eV below the conduction-band bottom. No negative state was found to be stable in the gap.", "Counting from the valence-band top, the study from r²SCAN's energies, in the same gap, has (+2/+1) at 4.04 eV; (+1/0) at 4.43 eV.", "At a charge of +2, its nearest Nb (at first 1.90 Å away) moves about 0.4 Å outwards, its 2 nearest Li (at first 2.04 to 2.29 Å away) move about 0.25 Å outwards, and its nearest Ta (at first 2.08 Å away) moves about 0.2 Å outwards. At a charge of +1, with one unpaired electron and 72% of the atoms' spin on one Nb, its nearest Nb (at first 1.90 Å away) moves about 0.2 Å outwards, its 2 nearest Li (at first 2.04 to 2.29 Å away) move about 0.15 Å outwards, and its nearest Ta (at first 2.08 Å away) moves about 0.1 Å outwards. At a charge of 0, its nearest Nb (at first 1.90 Å away) moves about 0.05 Å outwards, its 2 nearest Li (at first 2.04 to 2.29 Å away) move about 0.05 Å outwards, and its nearest Ta (at first 2.08 Å away) moves by under 0.05 Å on average.", "At a charge of +1, HSE06 leaves a force of 0.9 eV/Å, net of any in the perfect cell, on an atom, so that state might gain up to some tenths of an eV by relaxing.", "No run was made at a negative charge, since the search stops where PBEsol shows no level of the defect's own for more electrons, so such a state isn't ruled out."]}, "run_times": {"this_property": ["Our DFT code, r²SCAN single point (20 atoms, 49 k-points): 9 s on 4 vCPUs (AMD EPYC).", "Our DFT code, HSE06 single point with band energies (20 atoms, 32 k-points, bands at 4 k-points): 54 s on 16 vCPUs (AMD EPYC).", "Our DFT code, r²SCAN single point with band energies (20 atoms, 108 k-points, bands at 4 k-points): 15 s on 4 vCPUs (AMD EPYC).", "Our DFT code, r²SCAN DFPT Γ-point phonons, permittivity and Born charges with their ground state (20 atoms, 49 k-points, 49-point k-mesh for the density and further k-points of its own for the field's response): 32 s on 16 vCPUs (AMD EPYC).", "pydefect, finite-size charge corrections, 10 runs: 2 to 3 s each on 4 vCPUs, summing to 22 s.", "Its runs, timed or not, include those on the perfect crystal, and the semilocal search for the defect's structures."]}}